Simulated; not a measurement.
{"formula": "TmCuSi", "space_group": "P6_3/mmc", "property": "surface energy and work function", "of": {"face": "(1 0 -1 2)", "termination": "CuSi, with 2 Tm at 0.43 Å beneath it as cut"}, "method": {"name": "r²SCAN on a slab", "program": "our DFT code", "known_error": "In our r²SCAN tests, work functions were 0.2 eV too low on average and up to 0.7 (37 faces of 16 crystals), and five elements' mean surface energies within 21% of measurement; compounds' are untested."}, "notes": ["The surface stress is rough: in our test on one face of a metal, it went from 0.8 to 1.9 N/m with the mesh and the thickness.", "The cut breaks 14.4 Tm–Cu (2.99 Å), 14.4 Tm–Si (2.99 Å), 4.8 Cu–Si (2.35 Å) and 4.8 Tm–Tm (3.70 Å) bonds per nm², for the two new faces together.", "The slab is bare and stoichiometric. A learned potential (PET-OMat) chose its cut and starting positions, from which r²SCAN relaxed it. A reconstruction may have been missed, and no other thickness was tried.", "The remaining notes are on the crystal's structure and ground state.", "Tm is calculated as trivalent, with its 4f electrons held in the core, so their moment and levels are left out. Its PAW file is pslibrary's, regenerated with an added f projector that was set by agreement with VASP."], "structure": {"cell": {"a": 4.075, "c": 7.395}, "sites": [["Tm", "2a", 0, 0, 0], ["Cu", "2c", "1/3", "2/3", 0.25], ["Si", "2d", "1/3", "2/3", 0.75]], "relaxed_in": "r²SCAN", "starting_structure": "a measured one from the Crystallography Open Database", "slab": {"atoms": 30, "thickness_A": 12.8, "surface_cell": {"a": 4.08, "b": 10.22, "gamma": 90.0}}}, "values": {"surface_energy_J_per_m2": 1.42, "work_function_eV": 3.33, "tensile_surface_stress_averaged_over_directions_N_per_m": 1.5, "outer_atoms_move_out_from_slab_middle_A": {"Cu": -0.77, "Si": -0.31}}, "ground_state": {"method": "r²SCAN", "program": "our DFT code", "energy_above_hull_meV_per_atom": 0, "magnetic_order_without_4f_moments": "none"}, "notes_on_the_results": {"notes": ["Relaxing forms new Cu–Si bonds of 2.52 Å in place of severed ones."]}, "run_times": {"this_property": ["The learned potential PET-OMat, first guess at the structure, which DFT may not use (6 atoms): 7 s on 4 vCPUs (Intel Xeon).", "The learned potential PET-OMat, screening and relaxations of candidate slabs, 3 runs (at most 112 atoms): from 34 s (1 face) to 8.9 min (13 faces) on 16 vCPUs (AMD EPYC), summing to 11 min.", "Our DFT code, r²SCAN relaxation in a fixed cell, 5 runs (cell with vacuum): from 16 s (12 atoms, 81 k-points, 6 steps) to 75 s (48 atoms, 25 k-points, 7 steps) on 16 vCPUs (AMD EPYC), summing to 3.8 min.", "Our DFT code, r²SCAN single point, 6 runs: from 18 s (12 atoms, 931 k-points) to 78 s (30 atoms, 84 k-points, cell with vacuum) on 16 vCPUs (AMD EPYC), summing to 4.5 min.", "Our DFT code, r²SCAN single point, 4 runs: from 13 s (6 atoms, 1,764 k-points) to 90 s (6 atoms, 2,184 k-points) on 4 vCPUs (AMD EPYC), summing to 3.6 min.", "Together these used 5.3 vCPU-hours.", "These runs were for 5 cuts of its faces together."]}}